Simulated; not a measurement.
{"formula": "PtGeSe4", "space_group": "C2/m", "property": "Seebeck coefficient against doping and temperature", "of": {"carriers": "electrons"}, "method": {"name": "Boltzmann equation at a constant relaxation time, on HSE06's bands with spin–orbit coupling, as our own script fitted them to its levels and r²SCAN's", "program": "The DFT code and BoltzTraP2 26.3.1", "known_error": "In our tests on 16 doped crystals with gaps under 1 eV in r²SCAN, it missed 66 measured coefficients by 20 μV/K in the median, and nine in ten by under 70."}, "notes": ["BoltzTraP2 interpolated the bands from 538 k-points that symmetry leaves distinct, and misses further points near the edges by about 2 meV.", "Each mass is that of one parabolic band with as many electrons and the same conductivity or Seebeck coefficient. Those are of the electrons alone, and count the undoped crystal's own among them.", "The values without an axis are for grains of all orientations side by side. In so low a symmetry the axes are the conductivity's principal ones, which are found anew at each doping and temperature.", "While one sign of carrier conducts, the coefficient depends on how the relaxation time changes with energy, and not on its length. The second set of values has scattering in proportion to the density of states, which in doped crystals missed measurements by more, nearly always falling short, and sometimes had the wrong sign.", "Doping only moves the Fermi level in the static crystal's bands, which is crude at 10²¹ per cm³. Phonon drag and polarons are left out, and whether the crystal can be so doped or so heated isn't calculated."], "caution": "Some of these results are doubtful; see the notes after them.", "values": {"net_doping_per_cm3": [1e+18, 1e+19, 1e+20, 1e+21], "seebeck_coefficient_microvolt_per_K": {"300 K": [-545, -349, -173, -80], "600 K": [-676, -479, -290, -138], "900 K": [-420, -544, -354, -176]}, "seebeck_coefficient_with_scattering_by_density_of_states_microvolt_per_K": {"300 K": [-477, -281, -102, -25], "600 K": [-575, -379, -189, -56], "900 K": [97, -427, -255, -94]}, "seebeck_coefficient_by_axis_microvolt_per_K": {"best conducting": {"300 K": [-540, -344, -166, -73], "600 K": [-662, -465, -275, -125], "900 K": [-515, -529, -336, -192]}, "second": {"300 K": [-555, -359, -185, -81], "600 K": [-691, -494, -303, -147], "900 K": [-588, -563, -370, -158]}, "third": {"300 K": [-540, -345, -171, -93], "600 K": [-683, -487, -298, -147], "900 K": [-127, -538, -358, -178]}}, "conductivity_over_relaxation_time_1e18_per_ohm_m_s": {"300 K": [0.035, 0.35, 3.4, 28], "600 K": [0.03, 0.3, 3.0, 26], "900 K": [0.038, 0.26, 2.6, 23]}, "conductivity_over_relaxation_time_by_axis_1e18_per_ohm_m_s": {"best conducting": {"300 K": [0.051, 0.51, 4.9, 37], "600 K": [0.041, 0.41, 3.9, 32], "900 K": [0.043, 0.32, 3.2, 27]}, "second": {"300 K": [0.033, 0.33, 3.3, 32], "600 K": [0.031, 0.31, 3.1, 29], "900 K": [0.038, 0.29, 2.9, 27]}, "third": {"300 K": [0.022, 0.22, 2.0, 17], "600 K": [0.019, 0.19, 1.9, 17], "900 K": [0.035, 0.17, 1.7, 15]}}, "undoped_seebeck_coefficient_microvolt_per_K": {"600 K": 231, "900 K": 155}, "undoped_seebeck_coefficient_with_scattering_by_density_of_states_microvolt_per_K": {"600 K": 646, "900 K": 470}, "undoped_seebeck_coefficient_by_axis_microvolt_per_K": {"best conducting": {"600 K": 618, "900 K": 420}, "second": {"600 K": -195, "900 K": -105}, "third": {"600 K": -279, "900 K": -124}}, "undoped_conductivity_over_relaxation_time_1e18_per_ohm_m_s": {"600 K": 0.00084, "900 K": 0.033}, "undoped_conductivity_over_relaxation_time_by_axis_1e18_per_ohm_m_s": {"best conducting": {"600 K": 0.0014, "900 K": 0.05}, "second": {"600 K": 0.00065, "900 K": 0.026}, "third": {"600 K": 0.00049, "900 K": 0.023}}, "undoped_carriers_of_each_sign_per_cm3": {"600 K": 9600000000000000.0, "900 K": 4.3e+17}, "fermi_level_above_the_conduction_band_bottom_eV": {"300 K": [-0.1, -0.04, 0.04, 0.18], "600 K": [-0.26, -0.14, -0.02, 0.15], "900 K": [-0.45, -0.28, -0.1, 0.11]}, "conductivity_mass_in_electron_masses": {"300 K": [0.8, 0.8, 0.84, 0.99], "600 K": [0.92, 0.93, 0.95, 1.1], "900 K": [1.1, 1.1, 1.1, 1.2]}, "seebeck_mass_in_electron_masses": {"300 K": [1.5, 1.5, 1.6, 2.8], "600 K": [2.1, 2.1, 2.2, 2.7], "900 K": [2.4, 2.4, 2.4, 2.6]}, "highest_power_factor_over_relaxation_time_1e10_W_per_m_K2_s": {"300 K": 18, "600 K": 50, "900 K": 71}, "doping_at_that_power_factor_per_cm3": {"300 K": 1e+21, "600 K": 1e+21, "900 K": 1e+21}, "seebeck_coefficient_at_that_power_factor_microvolt_per_K": {"300 K": -80, "600 K": -138, "900 K": -176}, "with_a_coefficient_of_at_least_100_microvolt_per_K": {"highest_power_factor_over_relaxation_time_1e10_W_per_m_K2_s": {"300 K": 16}, "doping_at_that_power_factor_per_cm3": {"300 K": 5e+20}, "seebeck_coefficient_at_that_power_factor_microvolt_per_K": {"300 K": -101}}, "gap_of_these_bands_eV": 0.94}, "structure": {"cell": {"a": 11.786, "b": 3.66, "c": 6.29, "beta": 100.46}, "sites": [["Pt", "2a", 0, 0, 0], ["Ge", "2d", 0, 0.5, 0.5], ["Se", "4i", 0.124, 0, 0.368], ["Se", "4i", 0.382, 0, 0.1223]], "relaxed_in": "r²SCAN+rVV10", "starting_structure": "a calculated one from the Alexandria database"}, "ground_state": {"method": "r²SCAN+rVV10", "program": "dft", "energy_above_hull_meV_per_atom": 0, "magnetic_order": "none"}, "notes_on_the_results": {"notes": ["The bands are r²SCAN's, corrected by a fit to HSE06's own levels at 45 k-points. Near the edges the fit misses a point that is left out of it by about 6 meV, on average.", "The bands have a gap of 0.94 eV, against a gap of 0.68 eV in r²SCAN with spin–orbit coupling. HSE06 was made self-consistent on a thin k-mesh, which can widen a narrow gap by about 0.05 eV.", "Within 0.3 eV of their bottom, the conduction bands have minima at the zone-boundary point k = (0.5, 0.5, −0.5) (2 valleys), at a point near k = (0.61, 0.22, 0.22) (4 valleys, 0.10 eV higher), at a point near k = (0.33, 0.24, −0.27) (4 valleys, 0.19 eV higher) and at the zone-boundary point k = (1, 0, 0) (one valley, 0.28 eV higher). Here k is in the reciprocal axes of the conventional cell. Valleys with a barrier of under 15 meV between them count as one.", "The undoped crystal's own electrons and holes change the coefficient by 10 μV/K or more up to 10¹⁸ per cm³ at 900 K, and the second set's often at heavier doping and lower temperature too. Those values hang on the gap, and on giving electrons and holes the same relaxation time.", "The undoped values hang on the gap, and the coefficient above all on the assumption that electrons and holes have the same relaxation time. At 600 K they hold only for a perfect crystal, since a real one's defects can outnumber so few carriers. At 300 K the gap is too wide for the sums to give them.", "The highest power factor is sought among the dopings of 10¹⁷ to 10²¹ per cm³ that give the coefficient the carriers' own sign, and leave the Fermi level within 0.5 eV of the gap. At 300, 600 and 900 K it is still rising at one of those limits. At 300 K its coefficient is under 100 μV/K in size, so the carriers' own conduction of heat would leave a poor thermoelectric.", "The remaining notes are on the crystal's structure and ground state.", "At its size, the gap in r²SCAN+rVV10 is typically 20 to 40% too narrow, by our tests, and can be under half the real one."]}, "run_times": {"this_property": ["r²SCAN single point, 2 runs (6 atoms): 10 s (80 k-points) and 20 s (288 k-points) on 4 vCPUs (Intel Xeon).", "r²SCAN single point with band energies (6 atoms, 200 k-points, bands at 282 k-points): 8 s on 16 vCPUs (AMD EPYC).", "r²SCAN single point with band energies, 2 runs (6 atoms, 200 k-points): 13 s (bands at 15 k-points) and 17 s (bands at 50 k-points) on 4 vCPUs (Intel Xeon).", "r²SCAN+SOC single point with band energies, 8 runs (6 atoms, 128 k-points): from 7 s (bands at 13 k-points) to 43 s (bands at 152 k-points) on 16 vCPUs, summing to 2.0 min.", "Gaussian-process model of a hybrid's correction to the bands, 3 runs: 1 s each on 4 vCPUs (Intel Xeon), summing to 3 s.", "HSE06+SOC single point with band energies, 2 runs (6 atoms, 36 k-points, light settings): 43 s (bands at 18 k-points) and 43 s (bands at 14 k-points) on 16 vCPUs (AMD EPYC).", "BoltzTraP2, band interpolation and Boltzmann transport (6 atoms, 7 bands, 538 irreducible k-points): 7 s on 4 vCPUs (Intel Xeon).", "BoltzTraP2, band interpolation and search for valleys (6 atoms, 7 bands, 538 irreducible k-points): 5 s on 4 vCPUs (Intel Xeon).", "Together these used 62 vCPU-minutes."]}}